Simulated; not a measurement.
{"material": "amorphous Si₇₄Al₁₅Ti₁₁ oxide", "family": "silicate glasses and oxynitrides", "design": {"base": "Si", "second": "Al", "second_percent": 15, "third": "Ti", "third_percent": 11, "fourth": null, "fourth_percent": 0, "nitrogen": 0}, "nominal_atomic_percent": {"Al": 5.13, "O": 65.81, "Si": 25.3, "Ti": 3.76}, "method": "One cell of this glass, which learned potentials quenched from the melt and DFT then relaxed. One cell's values scatter about the glass's. Springs kept the hot anions from pairing. So fast a quench leaves more disorder than a real glass has, and the composition may really crystallise or unmix. VASP then calculated the cells in r²SCAN+rVV10 at one k-point, without spin. A cell counts as relaxed if no force is over 0.15 eV/Å. A learned potential proposes how the ions follow a strain or a field, and directions in which it slides are pinned. That can leave one cell's modulus a fifth too high. The moduli are Voigt's averages, an upper bound. Neighbours are counted within 1.32 times the cation's usual distance to its three nearest anions, and their means are over the cations. The mean bond length averages each kind of bond's median. The formation energy is from the elements' crystals and molecules, whose runs had their own cutoff and k-meshes, with no correction. The electrons' responses are plain r²SCAN's. The spectrum is of independent electrons on a finer mesh, with the empty bands raised by HSE06's shift. Tauc's line is fitted where α is 30,000 to 100,000 per cm, and no gap is given where it ends well below the cells' lowest transitions. The index is at 633 nm, from ε∞ in a finite field, with that spectrum's dispersion.", "check_against_measurements": {"summary": "Against measurements on dense films and bulk glasses of oxides and oxynitrides, this method's mean error, and its root-mean-square error in a change, were: density 1% low and 5% (45 cases); Young's modulus 18% low and 21% (29 cases); index 1% high and 3% (34 cases); dielectric constant κ 3% low and 37% (76 cases); Tauc gap 13% low and 23% (31 cases, and 1 with no value). Over amorphous materials of all sorts, they were 1% high and 2% for 50 bond lengths, and 1% high and 13% for 53 coordination numbers. No formation energy or thermal conductivity was compared.", "properties": {"density": {"bar": "met", "least_change_taken_as_resolved": "12%"}, "Young's modulus": {"bar": "missed, with an error in a change of 21% (23% among films), against a bar of 11% and 64% for predicting no change", "least_change_taken_as_resolved": "26%"}, "refractive index": {"bar": "missed, with an error in a change of 4.1% among films, against a bar of 3.5% and 19% for predicting no change", "least_change_taken_as_resolved": "7%"}, "dielectric constant κ": {"bar": "missed, with an error in a change of 37% (45% among films), against a bar of 15% and 90% for predicting no change", "least_change_taken_as_resolved": "45%"}, "Tauc gap": {"bar": "missed, with an error in a change of 23%, against a bar of 9% and 39% for predicting no change", "least_change_taken_as_resolved": "26%"}, "mean bond length": {"bar": "missed, with an error in a change of 2.7% among films, against a bar of 2% and 22% for predicting no change", "least_change_taken_as_resolved": "4%"}, "mean coordination number": {"bar": "missed, with an error in a change of 13% (15% among films), against a bar of 10% and 69% for predicting no change", "least_change_taken_as_resolved": "17%"}}}, "atoms_in_the_cell": {"Al": 6, "O": 67, "Si": 25, "Ti": 4}, "density_g_per_cm3": 2.251, "youngs_modulus_gpa": 59.911, "mean_coordination": 4.057, "mean_bond_length_angstrom": 1.665, "formation_energy_ev_per_atom": -3.013, "static_dielectric_constant": 4.288, "refractive_index": 1.519, "tauc_gap_ev": 3.616, "bulk_modulus_gpa": 33.375, "shear_modulus_gpa": 24.946, "electronic_dielectric_constant": 2.268, "hse06_gap_between_levels_at_gamma_ev": 3.475, "failures": [], "structure_from_the_learned_potential": {"cubic_cell_side_angstrom": 11.624, "positions_angstrom": {"Al": [[8.018, 2.548, 9.989], [8.865, 3.458, 3.42], [3.096, 0.758, 0.093], [3.347, 3.251, 2.684], [4.985, 7.91, 11.075], [10.8, 9.379, 11.285]], "O": [[8.997, 9.61, 0.3], [7.256, 2.337, 8.452], [2.511, 11.096, 1.221], [1.5, 4.154, 11.62], [7.445, 2.35, 5.795], [11.467, 0.749, 9.735], [9.376, 1.694, 11.008], [10.202, 3.114, 4.398], [8.205, 9.156, 9.402], [1.565, 3.467, 2.607], [2.922, 2.182, 1.105], [8.718, 6.536, 0.635], [2.652, 3.069, 6.043], [6.593, 4.627, 0.903], [10.726, 7.688, 4.825], [4.691, 0.348, 11.296], [10.739, 5.135, 0.291], [1.98, 9.024, 2.191], [1.957, 4.364, 8.209], [0.154, 3.515, 6.477], [10.005, 9.241, 2.762], [9.263, 0.099, 1.775], [7.149, 11.077, 10.783], [4.262, 4.557, 2.111], [6.051, 6.463, 2.68], [7.952, 1.898, 3.326], [8.331, 7.464, 3.666], [0.912, 8.83, 6.867], [4.609, 4.691, 5.423], [4.51, 10.012, 2.593], [0.56, 5.849, 9.799], [3.466, 9.102, 7.28], [9.004, 3.266, 1.589], [4.755, 8.019, 9.376], [7.504, 9.901, 2.56], [1.678, 10.839, 8.347], [6.606, 6.421, 5.267], [0.57, 1.412, 4.936], [8.538, 11.621, 5.206], [10.99, 10.803, 5.564], [9.318, 10.825, 7.639], [0.306, 6.197, 7.223], [4.823, 6.737, 7.105], [3.837, 9.016, 0.177], [10.594, 6.7, 2.443], [11.19, 3.349, 10.06], [11.089, 7.752, 0.053], [6.17, 0.271, 4.36], [1.458, 1.758, 7.919], [7.985, 4.885, 3.579], [2.308, 0.948, 10.256], [2.554, 6.933, 8.435], [0.215, 1.957, 0.58], [9.817, 8.248, 7.564], [5.1, 2.414, 6.67], [4.126, 2.499, 4.037], [10.719, 9.714, 9.622], [11.622, 10.409, 0.785], [4.8, 6.439, 0.314], [6.982, 1.944, 11.342], [10.163, 1.487, 6.555], [8.344, 4.198, 10.392], [0.74, 11.078, 3.309], [6.561, 8.58, 11.462], [2.008, 10.848, 5.7], [6.543, 4.555, 7.144], [6.528, 0.494, 1.541]], "Si": [[5.631, 5.626, 6.272], [5.346, 5.547, 1.504], [7.501, 1.143, 4.733], [0.207, 4.656, 10.792], [7.635, 9.523, 10.848], [2.082, 9.923, 7.067], [1.097, 10.39, 1.921], [10.337, 6.623, 0.848], [1.341, 0.632, 9.05], [4.155, 3.126, 5.521], [9.552, 9.492, 8.553], [6.599, 2.923, 7.098], [11.0, 1.892, 10.77], [1.425, 2.966, 1.098], [0.722, 11.434, 4.894], [11.06, 2.426, 5.541], [3.935, 7.71, 8.062], [9.752, 11.572, 6.287], [8.971, 10.118, 1.913], [7.22, 6.281, 3.783], [1.566, 3.18, 7.195], [9.899, 7.742, 3.469], [3.356, 9.611, 1.521], [1.375, 5.863, 8.391], [6.209, 0.515, 11.527]], "Ti": [[8.28, 4.772, 0.426], [11.219, 7.708, 6.565], [6.05, 10.884, 2.881], [8.33, 1.568, 1.297]]}}, "structure_relaxed_by_dft": {"cubic_cell_side_angstrom": 11.622, "positions_angstrom": {"Al": [[8.017, 2.552, 9.988], [8.875, 3.465, 3.409], [3.094, 0.772, 0.101], [3.331, 3.251, 2.692], [4.987, 7.903, 11.077], [10.797, 9.381, 11.271]], "O": [[9.0, 9.595, 0.298], [7.254, 2.337, 8.453], [2.504, 11.094, 1.2], [1.506, 4.139, 11.622], [7.448, 2.356, 5.788], [11.471, 0.737, 9.747], [9.371, 1.69, 11.002], [10.208, 3.107, 4.385], [8.195, 9.166, 9.4], [1.552, 3.478, 2.623], [2.911, 2.179, 1.13], [8.717, 6.534, 0.64], [2.657, 3.073, 6.044], [6.588, 4.598, 0.912], [10.747, 7.702, 4.82], [4.69, 0.353, 11.32], [10.747, 5.134, 0.297], [1.963, 9.023, 2.174], [1.965, 4.369, 8.208], [0.153, 3.52, 6.477], [10.01, 9.246, 2.761], [9.245, 0.101, 1.775], [7.157, 11.071, 10.819], [4.253, 4.554, 2.117], [6.052, 6.456, 2.676], [7.954, 1.911, 3.312], [8.339, 7.467, 3.666], [0.885, 8.844, 6.904], [4.621, 4.679, 5.412], [4.497, 10.029, 2.582], [0.56, 5.843, 9.802], [3.459, 9.094, 7.279], [9.017, 3.274, 1.586], [4.765, 8.007, 9.372], [7.493, 9.893, 2.545], [1.695, 10.848, 8.354], [6.605, 6.426, 5.263], [0.584, 1.414, 4.944], [8.544, 0.002, 5.178], [10.994, 10.8, 5.553], [9.306, 10.819, 7.619], [0.304, 6.19, 7.222], [4.804, 6.724, 7.096], [3.833, 9.001, 0.172], [10.598, 6.697, 2.441], [11.195, 3.343, 10.061], [11.088, 7.756, 0.048], [6.164, 0.288, 4.354], [1.451, 1.764, 7.921], [7.991, 4.887, 3.581], [2.311, 0.977, 10.261], [2.55, 6.937, 8.448], [0.2, 1.958, 0.594], [9.801, 8.234, 7.561], [5.101, 2.411, 6.668], [4.123, 2.485, 4.031], [10.714, 9.711, 9.608], [11.606, 10.419, 0.775], [4.81, 6.419, 0.3], [6.989, 1.94, 11.347], [10.166, 1.485, 6.549], [8.355, 4.196, 10.399], [0.754, 11.089, 3.3], [6.561, 8.568, 11.468], [2.012, 10.837, 5.699], [6.542, 4.556, 7.138], [6.532, 0.503, 1.563]], "Si": [[5.632, 5.624, 6.264], [5.347, 5.533, 1.503], [7.507, 1.153, 4.719], [0.213, 4.65, 10.797], [7.636, 9.512, 10.854], [2.076, 9.923, 7.073], [1.089, 10.397, 1.909], [10.339, 6.624, 0.844], [1.346, 0.641, 9.055], [4.157, 3.116, 5.514], [9.542, 9.492, 8.541], [6.601, 2.922, 7.095], [10.998, 1.888, 10.773], [1.412, 2.965, 1.116], [0.727, 11.432, 4.887], [11.063, 2.428, 5.537], [3.933, 7.705, 8.063], [9.751, 11.569, 6.271], [8.967, 10.114, 1.909], [7.225, 6.285, 3.777], [1.566, 3.184, 7.191], [9.908, 7.745, 3.468], [3.348, 9.604, 1.512], [1.373, 5.865, 8.393], [6.209, 0.514, 11.548]], "Ti": [[8.276, 4.771, 0.435], [11.208, 7.703, 6.57], [6.046, 10.881, 2.893], [8.335, 1.578, 1.288]]}}, "run_times": ["melt and quench on the learned potential PET-MAD-S 1.6 (with VASP's single points, to correct its pressure), 6 runs (97 to 102 atoms): 5,922 to 8,909 s each on 4 vCPUs (AMD EPYC).", "r²SCAN+rVV10 relaxation in VASP, 6 runs (97 to 102 atoms): 276 to 1,656 s each on 16 vCPUs (AMD EPYC, Intel Xeon).", "r²SCAN response to a field in VASP, 4 runs (97 to 102 atoms): 1,218 to 3,539 s each on 16 vCPUs (AMD EPYC, Intel Xeon).", "r²SCAN response to a field in VASP (again, by damped steps, as the Born charges had missed their sum rule) (102 atoms): 2,314 s on 16 vCPUs (AMD EPYC).", "r²SCAN+rVV10 force constants in VASP, 4 runs (97 to 102 atoms): 697 to 1,202 s each on 16 vCPUs (AMD EPYC).", "r²SCAN+rVV10 elastic constants in VASP, 5 runs (97 to 102 atoms): 866 to 1,738 s each on 16 vCPUs (AMD EPYC, Intel Xeon).", "HSE06 levels in VASP, 4 runs (97 to 102 atoms): 119 to 188 s each on 16 vCPUs (AMD EPYC).", "r²SCAN optical spectrum in VASP, 4 runs (97 to 102 atoms): 369 to 1,292 s each on 16 vCPUs (AMD EPYC, Intel Xeon).", "r²SCAN+rVV10 elastic constants in VASP, with no result: 972 s on 16 vCPUs (AMD EPYC)."]}